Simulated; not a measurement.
{"formula": "Zn5Ga7", "space_group": "C2/m", "property": "optical response and colour of a metal", "method": {"name": "r²SCAN", "program": "dft", "known_error": "In our tests on 21 metals, its reflectance near 633 nm missed the measured one by 4 percentage points in the median, but by 19 to 28 in copper, TiN and AuAl₂, and in an earlier test by 38 in VN."}, "notes": ["The spectrum is that of independent particles, without local fields or spin–orbit coupling. The free electrons' damping isn't calculated, but taken as 0.1 eV. The transitions between bands are smeared by 0.1 eV, and their lifetimes, which would smooth peaks and dips, are left out.", "A reflectance is a flat surface's at normal incidence, and the colour is that of its mirror reflection in daylight. They and ε are means over polarisations. The film is free-standing and has that mean ε, and the sunlight is AM1.5G. The sphere is far smaller than the wavelength, and a value for a range is a mean over photon energy.", "The lowest plasmon is taken as the first energy at which ε₁ rises through zero with an ε₂ under 2, or under 5 if that zero is sharp. The strongest peak of energy loss can lie far higher. Over 8 eV ε₁ often grazes zero, so the plasmon can be many eV wide, and another zero could have counted. Its energy hasn't been tested against measurement."], "caution": "The crystal's structure or ground state is in some doubt; see the notes after the results.", "structure": {"cell": {"a": 12.637, "b": 2.669, "c": 12.277, "beta": 90.62}, "sites": [["Zn", "2a", 0, 0, 0], ["Zn", "4i", 0.0718, 0, 0.6802], ["Zn", "4i", 0.3156, 0, 0.9198], ["Ga", "2d", 0, 0.5, 0.5], ["Ga", "4i", 0.1206, 0, 0.2559], ["Ga", "4i", 0.2634, 0, 0.4063], ["Ga", "4i", 0.3706, 0, 0.1376]], "relaxed_in": "r²SCAN", "starting_structure": "a calculated one from the Alexandria database"}, "values": {"unscreened_plasma_energy_of_free_electrons_eV": 7.16, "least_unscreened_plasma_energy_over_polarisations_eV": 5.4, "polarisation_of_plasmon_and_onset": "in the direction in which the crystal conducts best", "lowest_plasmon_eV": 13.26, "interband_onset_eV": null, "reflectance_percent": {"450 nm": 85, "550 nm": 84, "633 nm": 83, "650 nm": 83}, "permittivity_at_633_nm": {"ε1": -40, "ε2": 32}, "interband_ε2": {"0.5 eV": 180, "0.75 eV": 128, "1 eV": 91, "1.25 eV": 61, "1.5 eV": 46, "2 eV": 30, "3 eV": 9.4, "5 eV": 2.4}, "plasmonic_quality_−ε1/ε2_at_633_nm": 1.2, "colour_CIELAB": {"L*": 94, "a*": -1, "b*": -1, "C*": 1}, "sunlight_absorbed_by_an_opaque_piece_percent": 16, "daylight_through_a_10_nm_film_percent": 10, "width_of_hyperbolic_range_eV": 0.0, "absorption_of_a_small_sphere_in_water_um2_per_um3": {"400 to 700 nm": 4.7, "700 to 1350 nm": 1.5}, "mean_interband_ε2_from_800_to_2500_nm": 94}, "ground_state": {"method": "r²SCAN", "program": "dft", "energy_above_hull_meV_per_atom": 100, "magnetic_order": "none"}, "notes_on_the_results": {"notes": ["The free electrons' plasma energy is 7.16 eV (8.7 along b, 7.0 at 11° from c and 5.4 at 10° from a). The plasmon is given for light polarised in the direction in which the crystal conducts best. With the transitions between bands, the lowest plasmon lies at 13.26 eV, where that polarisation's ε₁ rises through zero and ε₂, with the free electrons' part, is 0.30.", "For light polarised in the direction in which the crystal conducts best, the ε₂ of the transitions between bands is already over 1 at 0.3 eV, the lowest energy that is looked at, so no onset is given. A clear window, in which it stays under 1 just above the plasmon, is looked for only where the plasmon lies under 5 eV.", "At 633 nm, by axis, ε is −55 + 21i along b, −37 + 32i at 17° from c and −27 + 43i at 16° from a. Depending on the polarisation, the reflectance runs from 77 to 91%, a contrast of 14 points.", "The absorption of a small sphere of it in water has no strong, clear peak between 0.5 and 5 eV, but rises to 58 μm² per μm³ by 5 eV. The sphere's plasmon needs ε₁ near −3.5 and a small ε₂.", "The remaining notes are on the crystal's structure and ground state.", "The crystal's relaxation moved far from the starting structure."]}, "run_times": {"this_property": ["r²SCAN single point with independent-particle optics (12 atoms, 324 k-points, 139 bands, k·p interpolation between the k-points): 96 s on 16 vCPUs (Intel Xeon)."]}}